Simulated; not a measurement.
{"formula": "Ag3PO4", "space_group": "P-43n", "property": "Seebeck coefficient against doping and temperature", "of": {"carriers": "electrons"}, "method": {"name": "Boltzmann equation at a constant relaxation time, on r²SCAN's bands with spin–orbit coupling", "program": "The DFT code and BoltzTraP2 26.3.1", "known_error": "In our tests on 18 doped crystals with gaps under 1 eV in r²SCAN, it missed 76 measured coefficients by 24 μV/K in the median, and nine in ten by under 100."}, "notes": ["BoltzTraP2 interpolated the bands from 66 k-points that symmetry leaves distinct, and misses further points near the edges by about 1 meV.", "The undoped values hang on the gap, and the coefficient above all on the assumption that electrons and holes have the same relaxation time. At 300 K they hold only for a perfect crystal, since a real one's defects can outnumber so few carriers. At 300 K the coefficient can be tens of μV/K off, since the sums count no state over 18 kT from the Fermi level.", "Each mass is that of one parabolic band with as many electrons and the same conductivity or Seebeck coefficient. Those are of the electrons alone, and count the undoped crystal's own among them.", "While one sign of carrier conducts, the coefficient depends on how the relaxation time changes with energy, and not on its length. The second set of values has scattering in proportion to the density of states, which in doped crystals missed measurements by more, nearly always falling short, and sometimes had the wrong sign.", "The highest power factor is sought among the dopings of 10¹⁷ to 10²¹ per cm³ that give the coefficient the carriers' own sign, and leave the Fermi level within 0.5 eV of the gap.", "Doping only moves the Fermi level in the static crystal's bands, which is crude at 10²¹ per cm³. Phonon drag and polarons are left out, and whether the crystal can be so doped or so heated isn't calculated.", "The remaining notes are on the crystal's structure and ground state.", "A real form can lie above another if it is made at high pressure or temperature. DFT can also misrank two forms, as r²SCAN puts rutile above anatase, and hcp Co above bcc.", "r²SCAN puts Cu's and Ag's filled d levels too high, so such a compound's gap is typically 0.8 to 1.5 eV too narrow, and can close."], "caution": "Some of these results are doubtful; see the notes after them.", "structure": {"cell": {"a": 6.019}, "sites": [["Ag", "6c", 0.25, 0.5, 0], ["P", "2a", 0, 0, 0], ["O", "8e", 0.1488, 0.1488, 0.1488]], "relaxed_in": "r²SCAN", "starting_structure": "a measured one from the Crystallography Open Database"}, "values": {"net_doping_per_cm3": [1e+18, 1e+19, 1e+20, 1e+21], "seebeck_coefficient_microvolt_per_K": {"300 K": [-377, -189, -58, null], "600 K": [-425, -273, -107, null], "900 K": [-249, -284, -146, null]}, "seebeck_coefficient_with_scattering_by_density_of_states_microvolt_per_K": {"300 K": [-327, -147, -35, null], "600 K": [-406, -225, -71, null], "900 K": [-322, -260, -102, null]}, "conductivity_over_relaxation_time_1e18_per_ohm_m_s": {"300 K": [0.068, 0.68, 6.3, null], "600 K": [0.076, 0.65, 6.2, null], "900 K": [0.38, 0.77, 6.0, null]}, "undoped_seebeck_coefficient_microvolt_per_K": {"300 K": -580, "600 K": -307, "900 K": -232}, "undoped_seebeck_coefficient_with_scattering_by_density_of_states_microvolt_per_K": {"300 K": -967, "600 K": -491, "900 K": -330}, "undoped_conductivity_over_relaxation_time_1e18_per_ohm_m_s": {"300 K": 3.7e-05, "600 K": 0.03, "900 K": 0.36}, "undoped_carriers_of_each_sign_per_cm3": {"300 K": 440000000000000.0, "600 K": 3.8e+17, "900 K": 4.8e+18}, "fermi_level_above_the_conduction_band_bottom_eV": {"300 K": [-0.05, 0.03, 0.18, null], "600 K": [-0.14, -0.02, 0.17, null], "900 K": [-0.14, -0.08, 0.15, null]}, "conductivity_mass_in_electron_masses": {"300 K": [0.41, 0.42, 0.45, null], "600 K": [0.43, 0.43, 0.45, null], "900 K": [0.45, 0.45, 0.47, null]}, "seebeck_mass_in_electron_masses": {"300 K": [0.4, 0.4, 0.42, null], "600 K": [0.41, 0.41, 0.42, null], "900 K": [0.42, 0.42, 0.42, null]}, "highest_power_factor_over_relaxation_time_1e10_W_per_m_K2_s": {"300 K": 2.6, "600 K": 7.2, "900 K": 13}, "doping_at_that_power_factor_per_cm3": {"300 K": 2e+19, "600 K": 6e+19, "900 K": 1e+20}, "seebeck_coefficient_at_that_power_factor_microvolt_per_K": {"300 K": -130, "600 K": -135, "900 K": -134}, "gap_of_these_bands_eV": 0.58}, "ground_state": {"method": "r²SCAN", "program": "dft", "energy_above_hull_meV_per_atom": 12, "magnetic_order": "none"}, "notes_on_the_results": {"notes": ["The undoped crystal's own electrons and holes change the coefficient by 10 μV/K or more up to 10¹⁸ per cm³ at 600 K and up to 10¹⁹ at 900 K, and the second set's often at heavier doping and lower temperature too. Those values hang on the gap, and on giving electrons and holes the same relaxation time. r²SCAN usually makes a gap too narrow. HSE06 gives these bands a gap of 1.76 eV.", "The bands have a gap of 0.58 eV, against a gap of 0.59 eV without spin–orbit coupling.", "Within 0.3 eV of their bottom, the conduction bands have minima at Γ (one valley).", "A null Seebeck coefficient at one doping is where the Fermi level would lie over 0.5 eV beyond the gap, which wasn't calculated.", "The remaining notes are on the crystal's structure and ground state.", "The crystal lies 12 meV per atom above another structure of this formula, one built by analogy with a form of Ag₃VO₄, in space group C2/c."]}, "run_times": {"this_property": ["r²SCAN+SOC single point with band energies, 3 runs (16 atoms, 5×5×5 k-mesh): from 22 s (bands at 8 k-points) to 65 s (bands at 75 k-points) on 16 vCPUs (AMD EPYC), summing to 1.9 min.", "BoltzTraP2, band interpolation and Boltzmann transport (16 atoms, 18 bands, 66 irreducible k-points): 7 s on 4 vCPUs (AMD EPYC).", "BoltzTraP2, band interpolation and search for valleys (16 atoms, 18 bands, 66 irreducible k-points): 3 s on 4 vCPUs (AMD EPYC).", "Together these used 32 vCPU-minutes."]}}